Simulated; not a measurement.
{"formula": "Y2RhIn", "space_group": "P4/mmm", "property": "optical response and colour of a metal", "method": {"name": "r²SCAN", "program": "dft", "known_error": "In our tests on 21 metals, its reflectance near 633 nm missed the measured one by 4 percentage points in the median, but by 19 to 28 in copper, TiN and AuAl₂, and in an earlier test by 38 in VN."}, "notes": ["The spectrum is that of independent particles, without local fields or spin–orbit coupling. The free electrons' damping isn't calculated, but taken as 0.1 eV. The transitions between bands are smeared by 0.1 eV, and their lifetimes, which would smooth peaks and dips, are left out.", "A reflectance is a flat surface's at normal incidence, and the colour is that of its mirror reflection in daylight. They and ε are means over polarisations. The film is free-standing and has that mean ε, and the sunlight is AM1.5G. The sphere is far smaller than the wavelength, and a value for a range is a mean over photon energy. The dip is the lowest clear local minimum from 390 to 750 nm, and its place is only rough.", "The lowest plasmon is taken as the first energy at which ε₁ rises through zero with an ε₂ under 2, or under 5 if that zero is sharp. The strongest peak of energy loss can lie far higher. Over 8 eV ε₁ often grazes zero, so the plasmon can be many eV wide, and another zero could have counted. Its energy hasn't been tested against measurement."], "structure": {"cell": {"a": 3.456, "c": 7.827}, "sites": [["Y", "2g", 0, 0, 0.2143], ["Rh", "1c", 0.5, 0.5, 0], ["In", "1d", 0.5, 0.5, 0.5]], "relaxed_in": "r²SCAN", "starting_structure": "a guess, made by putting other elements into a structure that a learned potential had relaxed, and scaling its cell"}, "values": {"unscreened_plasma_energy_of_free_electrons_eV": 4.22, "least_unscreened_plasma_energy_over_polarisations_eV": 2.84, "polarisation_of_plasmon_and_onset": "across c", "lowest_plasmon_eV": 12.3, "interband_onset_eV": null, "reflectance_percent": {"450 nm": 44, "550 nm": 46, "633 nm": 47, "650 nm": 48}, "permittivity_at_633_nm": {"ε1": 0.36, "ε2": 14}, "dip_in_reflectance": {"wavelength_nm": 430, "reflectance_percent": 42}, "interband_ε2": {"0.5 eV": 42, "0.75 eV": 32, "1 eV": 36, "1.25 eV": 24, "1.5 eV": 16, "2 eV": 13, "3 eV": 13, "5 eV": 9.9}, "colour_CIELAB": {"L*": 74, "a*": -2, "b*": 2, "C*": 3}, "sunlight_absorbed_by_an_opaque_piece_percent": 44, "daylight_through_a_10_nm_film_percent": 31, "width_of_hyperbolic_range_eV": 0.0, "absorption_of_a_small_sphere_in_water_um2_per_um3": {"400 to 700 nm": 18, "700 to 1350 nm": 6.9}, "mean_interband_ε2_from_800_to_2500_nm": 29}, "ground_state": {"method": "r²SCAN", "program": "dft", "energy_above_hull_meV_per_atom": 44, "magnetic_order": "none"}, "notes_on_the_results": {"notes": ["The free electrons' plasma energy is 4.22 eV (4.8 across c and 2.8 along c). The plasmon is given for light polarised across c, where the crystal conducts best. That polarisation's ε₁ first rises through zero at 1.88 eV, but with an ε₂ of 13 that is too damped to count as a plasmon. The lowest zero that is sharp, or has little loss, is the plasmon at 12.30 eV.", "For light polarised across c, the ε₂ of the transitions between bands is already over 1 at 0.3 eV, the lowest energy that is looked at, so no onset is given. A clear window, in which it stays under 1 just above the plasmon, is looked for only where the plasmon lies under 5 eV.", "At 633 nm, by axis, ε is 0.91 + 13i across c and −0.73 + 16i along c. Depending on the polarisation, it reflects 45% across c and 51% along c, a contrast of 6 points.", "The absorption of a small sphere of it in water has no strong, clear peak between 0.5 and 5 eV, but rises to 53 μm² per μm³ by 5 eV. The sphere's plasmon needs ε₁ near −3.5 and a small ε₂.", "From 3.19 eV to 4.75 eV, ε₁ is negative for one polarisation and positive for another, and that is the widest of several such stretches. But to count as hyperbolic it has to be larger in size than ε₂ in both, and no such range is 0.05 eV wide. Within that stretch it comes nearest at 3.93 eV, where ε is −2.3 + 12i across c and 2.3 + 11i along c."]}, "run_times": {"this_property": ["r²SCAN single point with independent-particle optics (4 atoms, 648 k-points, 324-point k-mesh for the optics, 70 bands, k·p interpolation between the k-points): 27 s on 4 vCPUs (AMD EPYC)."]}}